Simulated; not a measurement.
{"formula": "PuMgBe2H8", "space_group": "P-3", "property": "band gap", "method": {"name": "HSE06, without phonons or spin–orbit coupling", "program": "dft", "known_error": "We have no test on such magnets, and in our tests on four magnetic dioxides of actinides HSE06 missed the measured gap by 0.3 eV on average."}, "notes": ["The least direct gap is taken within one spin.", "HSE06 with spin–orbit coupling isn't set up here for magnets.", "Spin–orbit coupling, which is left out, splits a partly filled f shell, and may change this gap markedly.", "The remaining notes are on the crystal's structure and ground state.", "A partly filled 5f shell has several states in r²SCAN, and a calculation can end in one that is up to 0.1 eV per atom above the lowest, with another gap and another ranking of the magnetic orders. In our tests, r²SCAN's volumes for metals with moments on plutonium ran from 6% too small to 10% too large.", "The ground state's moments on plutonium are the spins alone, without the orbital moments that spin–orbit coupling brings. The real moments on plutonium, and their order, may be quite different, and in many such metals they vanish.", "DFT can miss strong correlation in the 5f bands of plutonium, so the real states at the Fermi level may be quite different.", "r²SCAN can give a metal moments that are too large, or that the real one lacks, and can choose the wrong order."], "caution": "The crystal's structure or ground state is in some doubt; see the notes after the results.", "values": {"band_gap_eV": 0.36, "gap_type": "indirect", "valence_top_at": "Γ", "conduction_bottom_at": "A", "least_direct_gap_eV": 0.44, "least_direct_gap_at": "A", "band_gap_with_spin_orbit_eV": null}, "structure": {"cell": {"a": 4.413, "c": 6.697}, "sites": [["Pu", "1a", 0, 0, 0], ["Mg", "1b", 0, 0, 0.5], ["Be", "2d", "1/3", "2/3", 0.2491], ["H", "2d", "1/3", "2/3", 0.0328], ["H", "6g", 0.0472, 0.3359, 0.3047]], "relaxed_in": "r²SCAN", "starting_structure": "a calculated one from the Alexandria database"}, "ground_state": {"method": "r²SCAN", "program": "dft", "energy_above_hull_meV_per_atom": 44, "band_gap_eV": 0.0, "band_gap_with_spin_orbit_eV": 0.0, "magnetic_order": "ferromagnetic", "kind_of_order_is_decided_in_this_method": false}, "notes_on_the_results": {"notes": ["Both edges belong to the majority spin.", "The remaining notes are on the crystal's structure and ground state.", "The magnetic order is undecided, since an order that lay near or below parallel spins in rougher runs has no final run on this structure.", "A distortion to a lower symmetry strains the crystal by up to 0.3% and shifts atoms by up to 0.02 Å, which is averaged out in the structure that is given.", "The ground state's bands, in r²SCAN, touch or overlap only slightly, and that functional can close a real gap.", "Spin–orbit coupling takes the ground state's density of states at the Fermi level from 0.05 to 0.13 per eV per atom."]}, "run_times": {"this_property": ["HSE06 single point with band energies, 3 runs (12 atoms, 144 k-points, spin-polarised): from 3.4 min to 18 min (both of those: bands at 6 k-points) on 16 vCPUs (Intel Xeon), summing to 34 min.", "PBEsol+U single point, 2 runs (12 atoms, 32 k-points, spin-polarised): 11 to 20 s each on 4 vCPUs (Intel Xeon).", "PBEsol+U search for the lowest filling of the orbitals (12 atoms, 32 k-points, spin-polarised, light settings): 12 s on 4 vCPUs (Intel Xeon).", "Together these used 9.2 vCPU-hours."]}}